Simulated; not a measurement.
{"formula": "LuNi4Au", "space_group": "F-43m", "property": "phonon-limited electrical resistivity", "method": {"name": "An attempt at harmonic phonons and their coupling to each spin's electrons by linear response in PBEsol, without spin–orbit coupling", "program": "dft", "known_error": "It leaves out magnons and disorder of the spins, and in our tests it gave 0.24 to 0.79 times the measured resistivities of seven magnets that are ordered at 300 K, and Fe's current a polarisation of 21%, against 77% measured in a film (arXiv:2412.20531)."}, "notes": ["It's in PBEsol since we don't run r²SCAN's linear response on magnets."], "caution": "The crystal's structure or ground state is in some doubt; see the notes after the results.", "values": {"resistivity_300K_microohm_cm": null}, "structure": {"cell": {"a": 6.855}, "sites": [["Lu", "4a", 0, 0, 0], ["Ni", "16e", 0.6242, 0.6242, 0.6242], ["Au", "4c", 0.25, 0.25, 0.25]], "relaxed_in": "r²SCAN", "starting_structure": "a calculated one from the Materials Project"}, "ground_state": {"method": "r²SCAN", "program": "dft", "energy_above_hull_meV_per_atom": 4, "magnetic_order": "ferromagnetic"}, "notes_on_the_results": {"notes": ["No value is given. PBEsol loses its moments, so the response would be of another state than the ground state's. Either state may be the real one.", "The remaining notes are on the crystal's structure and ground state.", "DFT often gives a metal weak moments that the real one lacks, so this one's may not be real."]}, "run_times": {"this_property": ["PBEsol single point, 3 runs (6 atoms): from 7 s (5×5×5 k-mesh, spin-polarised) to 18 s (10×10×10 k-mesh, spin-polarised) on 4 vCPUs (AMD EPYC), summing to 36 s.", "PBEsol relaxation (6 atoms, 8×8×8 k-mesh, spin-polarised, 5 steps): 20 s on 4 vCPUs (AMD EPYC).", "Together these used 3.7 vCPU-minutes."]}}